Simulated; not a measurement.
{"formula": "Mg2Ir2Ge", "space_group": "Immm", "property": "Mössbauer parameters", "of": {"nucleus": "193Ir"}, "method": {"name": "r²SCAN", "program": "dft", "known_error": "These runs use's own PAW data, which differ from the ground state's."}, "notes": ["Spin–orbit coupling is left out, which can move the gradients at and beside Ir. In our tests it moved some heavy elements' by next to nothing, and Bi's in Bi₂Se₃ by over half."], "values": {"sites": {"Ir": {"isomer_shift_mm_per_s": 0.79, "quadrupole_splitting_mm_per_s": -5.63, "Vzz_1e21_V_per_m2": -36.5, "asymmetry": 0.07, "Vzz_axis": "along b (towards a neighbouring Ir)"}}}, "structure": {"cell": {"a": 3.852, "b": 5.524, "c": 8.007}, "sites": [["Mg", "4i", 0, 0, 0.3004], ["Ir", "4g", 0, 0.2669, 0], ["Ge", "2b", 0, 0.5, 0.5]], "relaxed_in": "r²SCAN", "starting_structure": "a calculated one from the Open Quantum Materials Database"}, "ground_state": {"method": "r²SCAN", "program": "dft", "energy_above_hull_meV_per_atom": 9, "magnetic_order": "none"}, "notes_on_the_results": {"notes": ["The parameters are for atoms at rest. Velocities are for the γ ray of 73 keV. The splitting has the sign of eQVzz, for the ground level's tabulated quadrupole moment Q of +751 mb (Stone, IAEA, INDC(NDS)-0833, 2021).", "By Löwdin's projections in the DFT code, Ir's d orbitals hold 8.40 electrons, and dxy + dx²−y² − (dxz + dyz)/2 − dz² is +0.24, with z along the axis of Vzz. These counts move charge from anions to cations, so they compare only between sites with like neighbours, and to about 0.03 electron. A positive imbalance makes Vzz more positive, but uneven p orbitals, which aren't counted, often outweigh it.", "The isomer shift is against Ir metal, from the density at the nucleus by a straight line that is fitted to the measured shifts of 7 sites. So few sites make the known error itself unsure, and five of them are complex ions, which we calculated in salts of our own choice."]}, "run_times": {"this_property": ["r²SCAN single point with electric field gradients (5 atoms, 5,184 k-points): 5.2 min on 4 vCPUs (Intel Xeon).", "r²SCAN single point with electric field gradients on a coarser k-mesh as a check (5 atoms, 2,304 k-points): 26 s on 4 vCPUs (Intel Xeon).", "r²SCAN single point (5 atoms, 1,215 k-points): 21 s on 4 vCPUs (AMD EPYC).", "Together these used 24 vCPU-minutes."]}}